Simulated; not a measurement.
{"formula": "Cu2AuIn", "space_group": "Pmmn", "property": "orbital make-up of the electronic states", "method": {"name": "r²SCAN, with Löwdin's projections of the states", "program": "our DFT code", "known_error": "In our tests on 61 crystals, our DFT code and VASP agreed within 0.05 eV on a centre and 1 point on a share nine times in ten, but another choice of orbitals often changes a share by 10 to 60% of itself, and typically moves a centre by 0.1 eV, or by 0.3 for an early metal's d and 0.7 for a metal's p."}, "notes": ["Our DFT code projects the states on free atoms' orbitals, made orthogonal by Löwdin's method, and our own script averages over energy, so counts and shares are approximate.", "A shell's centre is the mean energy of the middle 80% of its filled states, over all its element's atoms, and its marks are the means around their 10% and 90% points. Its count includes its share of the bonds, so a formally empty shell has one too.", "Energies are from the Fermi level, and states are counted down to −12 eV, or −17 for In 5s and In 5p. A shell may have gaps between its marks, so its centre is a mean and needn't be a level. Weight in a distant band can pull a mark far out, and the centre too.", "Densities of states are of both spins, and are converged to about 5%, except beside narrow peaks and in dips. Those at the Fermi level are averaged over about 0.1 eV, so beside a steep edge they take in its tail.", "The rest of the states lies in shells that aren't named, such as most elements' outer s, or in no orbital, as between the atoms. Most metals' empty p shells aren't projected on, so their neighbours' counts and shares take in part of that weight.", "These states are calculated without spin–orbit coupling, which would split Au 5d and In 5p."], "structure": {"origin_choice": 2, "cell": {"a": 4.478, "b": 5.8, "c": 4.723}, "sites": [["Cu", "4e", 0.25, 0.4996, 0.1694], ["Au", "2a", 0.25, 0.25, 0.691], ["In", "2b", 0.25, 0.75, 0.6835]], "relaxed_in": "r²SCAN", "starting_structure": "a calculated one from the Open Quantum Materials Database"}, "values": {"filled_shells": {"Cu 3d": {"electrons_per_atom": 9.8, "centre_eV": -3.03, "lower_mark_eV": -4.4, "upper_mark_eV": -2.3}, "Au 5d": {"electrons_per_atom": 9.7, "centre_eV": -5.22, "lower_mark_eV": -6.3, "upper_mark_eV": -2.9}, "In 5s": {"electrons_per_atom": 1.3, "centre_eV": -6.46, "lower_mark_eV": -9.3, "upper_mark_eV": -1.3}, "In 5p": {"electrons_per_atom": 2.7, "centre_eV": -3.9, "lower_mark_eV": -7.5, "upper_mark_eV": -0.6}}, "states_at_the_fermi_level_per_eV_per_atom": 0.29, "mean_states_per_eV_per_atom_in_ranges_from_the_fermi_level": {"−1.5 to 0 eV": 0.32, "−0.3 to 0 eV": 0.29, "0 to 0.3 eV": 0.3, "0 to 1.5 eV": 0.24}, "shares_at_the_fermi_level_percent": {"In 5p": 37, "Cu 3d": 16, "In 5s": 10, "Au 5d": 8, "the rest": 29}, "states_at_the_fermi_level_per_eV_per_atom_of_its_element": {"Cu 3d": 0.093, "Au 5d": 0.088, "In 5s": 0.11, "In 5p": 0.42}}, "ground_state": {"method": "r²SCAN", "program": "our DFT code", "energy_above_hull_meV_per_atom": 60, "magnetic_order": "none"}, "notes_on_the_results": {"notes": ["Within 1.5 eV of the Fermi level the density of states, per eV and atom and averaged over about 0.1 eV, is highest (0.44) at the lower end of that range. Within 1.5 eV of the Fermi level it is lowest (0.20) at +1.10 eV."]}, "run_times": {"this_property": ["Our DFT code, r²SCAN single point with density of states (8 atoms, 384 k-points, 2,520-point k-mesh for the density of states): 26 s on 16 vCPUs (AMD EPYC)."]}}